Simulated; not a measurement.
{"formula": "CrPt2Sn4", "space_group": "R-3m", "property": "magnetic ground state among collinear orders", "method": {"name": "r²SCAN", "program": "dft", "known_error": "On metals of V to Ni other than oxides and halides in our tests, it told rightly whether a magnet has a net moment or is an antiferromagnet in 82 of 96, made strong magnets' net moments 14% too large on average, and gave moments to 13 of 22 that have no magnetic order. Its competing phases and elements may have used any of our builds. Put on one zero, their energies agreed within 0.13 meV per atom in nine of ten, but about one magnetic run in fifty ended in another state."}, "notes": ["The moments are spins alone, and a site's is that within a sphere whose radius is about 0.4 of its atom's shortest bond.", "A label such as Sn2 counts that element's sites, in the structure's order.", "The values with spin–orbit coupling rest on a further run, with no atom moved and the spins started along c. All the others leave it out.", "The polarisation is averaged over about 0.1 eV.", "Moments that are too large can reverse the polarisation's sign, as they do in iron.", "r²SCAN puts the magnetic metals Cr, Fe and Co too low in energy beside many of their compounds, so one that has been made can seem unstable, most of all where that element is among its competing phases.", "In our tests r²SCAN made most magnetic metals' net moments too large, a few by over half. A weak moment can be several times too large, and even a large one may not be real."], "caution": "Some of these results are doubtful; see the notes after them.", "structure": {"cell": {"a": 4.348, "c": 27.771}, "sites": [["Cr", "3a", 0, 0, 0], ["Pt", "6c", 0, 0, 0.0974], ["Sn", "6c", 0, 0, 0.2008], ["Sn", "6c", 0, 0, 0.3848]], "relaxed_in": "r²SCAN", "starting_structure": "a calculated one from the Alexandria database"}, "values": {"magnetic_order": "ferromagnetic", "kind_of_order_is_decided_in_this_method": true, "net_moment_μB_per_formula_unit": 3.67, "magnetisation_T": 0.28, "site_moments_μB": {"Cr": 3.56, "Sn2": -0.06}, "spin_polarisation_at_fermi_level_percent": 5, "with_spin_orbit": {"sizes_of_spin_moments_μB": {"Cr": 3.56}, "net_spin_moment_μB_per_formula_unit": 3.66}, "without_it_on_the_same_k_points": {"sizes_of_spin_moments_μB": {"Cr": 3.57}, "net_spin_moment_μB_per_formula_unit": 3.69}, "list_of_orders": [{"order": "parallel spins", "energy_meV_per_magnetic_atom": 0}, {"order": "spins opposed in none of the Cr–Cr pairs at 4.35 Å and half at 9.59 Å", "energy_meV_per_magnetic_atom": 10.2}, {"order": "spins opposed in none of the Cr–Cr pairs at 4.35 Å and all at 9.59 Å", "energy_meV_per_magnetic_atom": 21}, {"order": "spins opposed in 2/3 of the Cr–Cr pairs at 4.35 Å and 2/3 at 9.59 Å", "energy_meV_per_magnetic_atom": 87}]}, "ground_state": {"method": "r²SCAN", "program": "dft", "energy_above_hull_meV_per_atom": 20}, "notes_on_the_results": {"notes": ["By their coarse meshes of k-points, the list's energies can be several meV off.", "This is the lowest state found from five collinear starts. The list's distances and energies, per Cr, are from rougher runs with fewer k-points, on the structure relaxed from parallel spins. With the two compared states relaxed and with the full k-points, the best other state (spins opposed in none of the pairs at 4.35 Å and all at 9.59 Å) lies 8.6 meV per Cr higher. The list leaves out further states, from +108 up."]}}